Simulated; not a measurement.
{"formula": "Eu2O2(SO4)", "space_group": "C2/c", "property": "relaxed structure and ground state", "method": {"name": "revPBE", "program": "dft", "in_general": "The crystal is relaxed with density functional theory in a plane-wave PAW code, using revPBE, a GGA functional, with spin. DFT starts from a learned potential's guess (PET-MAD or PET-OMat) where that lies near the starting structure, and from the starting structure too where the guess goes far. A few collinear magnetic orders are tried wherever a moment survives, and the relaxation keeps the starting symmetry unless such an order lowers it. All this is at 0 K, for perfectly ordered crystals, without zero-point energy, spin–orbit coupling, a Hubbard U or long-range dispersion forces.", "caveats": ["The ground state's runs didn't search the filling of the open d or f shell, so a state of lower energy, perhaps with a gap, may have been missed."]}, "notes": ["Eu's 4f electrons are in the valence. Functionals often place such levels poorly, and we haven't tested revPBE on them."], "caution": "Some of these results are doubtful; see the notes after them.", "structure": {"cell": {"a": 13.949, "b": 4.299, "c": 8.376, "beta": 107.96}, "sites": [["Eu", "8f", 0.1707, 0.0077, 0.0844], ["S", "4e", 0, 0.4374, 0.25], ["O", "8f", 0.0004, 0.2319, 0.3959], ["O", "8f", 0.0931, 0.3686, 0.797], ["O", "8f", 0.2464, 0.4818, 0.6235]], "relaxed_in": "revPBE", "starting_structure": "a measured one from the Crystallography Open Database", "before_relaxation": {"space_group": "C2/c", "cell": {"a": 13.67, "b": 4.193, "c": 8.139, "beta": 107.46}, "sites": [["Eu", "8f", 0.1698, 0.0046, 0.0847], ["S", "4e", 0, 0.4598, 0.25], ["O", "8f", 0.0003, 0.2309, 0.3951], ["O", "8f", 0.0925, 0.3553, 0.7958], ["O", "8f", 0.2461, 0.4889, 0.6237]]}}, "values": {"volume_Å3_per_atom": 13.27, "density_g_per_cm3": 6.0, "formation_energy_eV_per_atom": -2.141, "band_gap_eV": 0.0, "magnetic_order": "ferromagnetic", "net_spin_moment_μB_per_formula_unit": 12.0, "largest_atomic_spin_moment_μB": 6.07}, "measured": ["Measured at an unlisted temperature: a = 13.670 Å, b = 4.193 Å, c = 8.139 Å and β = 107.46° (Zeitschrift für anorganische und allgemeine Chemie 628, 2171, 2002; COD 1531329). The relaxed volume is 7.4% larger. In the measured cell, the relaxed fractional coordinates put every atom within 0.10 Å of its measured place."], "notes_on_the_results": {"notes": ["Relaxed Eu₂O₂(SO₄): space group C2/c, 18 atoms in the primitive cell, 13.27 Å³ per atom, 6.00 g/cm³", "Neighbours: Eu has 8 O at 2.33 to 2.86 Å [1 more O at 3.18 Å]. S has 4 O (2 at 1.49 and 2 at 1.51 Å). O1 has 1 S at 1.51 Å and 2 Eu at 2.62 and 2.63 Å. O2 has 1 S at 1.49 Å and 2 Eu at 2.79 and 2.86 Å. O3 has 4 Eu at 2.33 to 2.41 Å. The shortest Eu–Eu distance is 3.63 Å.", "Formation energy: −2.141 eV per atom, from bcc Eu (space group Im-3m, antiferromagnetic in revPBE), orthorhombic S₈ (space group Fddd) and O₂ molecules.", "A moment of about 6 μB marks Eu as trivalent, or nearly so. The real trivalent ion has no moment in its ground state, since its orbital moment, which is left out here, cancels its spin. Functionals also tend to put its one empty majority-spin 4f level too low, which can make a gap far too narrow.", "Magnetism: undecided, since the lowest states are too close to rank with confidence. One has opposed spins and no net moment, and the results here are for another, which is ferromagnetic, with a net moment of 12.00 μB per formula unit (μ₀M = 1.171 T). The moments within atomic spheres, whose radii are about 0.4 of each atom's shortest bond and so grow with it, are Eu 6.07, O3 −0.27 μB.", "This is the lowest state found from 11 collinear starts. On the structure relaxed from parallel spins, rougher runs with fewer k-points give the states these energies in meV per Eu, by the share of Eu–Eu pairs that are opposed: parallel, 0; none at 3.63 Å, none at 3.66 Å and all at 4.53 Å, +1.3; half at 3.63 Å, half at 3.66 Å and half at 4.53 Å, +67; all at 3.63 Å, none at 3.66 Å and all at 4.53 Å, +85. With the full k-points, and relaxed only where that promised a gain, the best other state lies 1.3 meV per Eu higher. The list leaves out further states, from +85 up.", "Band gap (revPBE): none, so it is a metal. The density of states at the Fermi level, averaged over about 0.1 eV, is 1.02 per eV per atom. Its spin polarisation is 100%, in favour of the majority spin. It is a half-metal: the minority spin has a gap of 4.77 eV, with the Fermi level 0.82 eV above the gap's lower edge."], "on_the_method": {"caveats": ["A moment of about 6 μB marks Eu as trivalent, or nearly so. The real trivalent ion has no moment in its ground state, since its orbital moment, which is left out here, cancels its spin. Functionals also tend to put its one empty majority-spin 4f level too low, which can make a gap far too narrow."]}}, "run_times": {"this_calculation": ["revPBE single point, 5 runs (18 atoms, spin-polarised): from 11 s (48 k-points) to 24 s (100 k-points, light settings) on 4 vCPUs (AMD EPYC), summing to 83 s.", "revPBE single point, 11 runs (spin-polarised): from 7 s (36 atoms, 50 k-points, light settings) to 45 s (36 atoms, 200 k-points) on 16 vCPUs, summing to 3.6 min.", "revPBE relaxation (18 atoms, 200 k-points, spin-polarised, 7 steps): 17 s on 16 vCPUs (AMD EPYC).", "revPBE single point with band energies, 2 runs (18 atoms, 400 k-points, spin-polarised): 17 s (bands at 12 k-points) and 52 s (bands at 282 k-points) on 16 vCPUs (AMD EPYC).", "Together these used 86 vCPU-minutes."]}}